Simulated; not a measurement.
{"formula": "NaClO3", "space_group": "P2_13", "property": "an error bar on a formation energy", "method": {"name": "BEEF-vdW's ensemble, starting from the crystal as relaxed in r²SCAN", "program": "VASP 6.6.1", "settings": {"compare": "elements"}, "run_in": "BEEF-vdW", "as_run": ["Energies in BEEF-vdW, by VASP. Each spread is one standard deviation over its ensemble of functionals, with the structures and densities held.", "The crystal was relaxed again in BEEF-vdW, and its volume grew by 8.8%."], "by_quantity": ["formation energy: BEEF-vdW, with its ensemble's spread"], "in_general": "The crystal, its elements and competing phases are relaxed in BEEF-vdW, a trained functional with an ensemble of variants (Wellendorff et al., 2012). Of our 124 nonmagnetic compounds, 65% had a measured enthalpy within one spread. BEEF-vdW's formation enthalpies were 0.18 eV per atom too shallow for insulators, 0.12 for carbides, nitrides and borides, and about right for intermetallics. The spread misses errors that all variants share, as in NiO. VASP gives the energies, their parts, forces and stresses, and ASE makes the ensemble's members from the parts. Our own scripts step the structures to their minima, take differences between phases, and work out the members' spread and shares."}, "notes": ["Energies in BEEF-vdW, by VASP. Each spread is one standard deviation over its ensemble of functionals, with the structures and densities held.", "It wasn't set against any competing phase."], "caution": "Some of these results are doubtful; see the notes after them.", "structure": {"cell": {"a": 6.539}, "sites": [["Na", "4a", 0.0692, 0.0692, 0.0692], ["Cl", "4a", 0.4152, 0.4152, 0.4152], ["O", "12b", 0.0007, 0.1993, 0.4063]], "relaxed_in": "r²SCAN", "starting_structure": "a measured one from the Crystallography Open Database"}, "values": {"formation_energy_in_BEEF-vdW_in_eV_per_atom": "-0.67 (relaxed again to a volume 9% larger than its ground state's)", "spread_of_the_formation_energy_over_BEEF-vdW's_ensemble_in_eV_per_atom": "0.112 (relaxed again to a volume 9% larger than its ground state's)"}, "notes_on_the_results": {"notes": ["The crystal was relaxed again in BEEF-vdW, and its volume grew by 8.8%.", "Formation energy: −0.670 eV per atom, with a spread of 0.112, from bcc Na (space group Im-3m), Cl₂ molecules and O₂ molecules.", "In BEEF-vdW the crystal relaxed again to a volume 9% larger than its ground state's. So a difference from a value for the ground state's structure may be partly the structure's."], "on_the_method": {"uncertainty_of_the_calculation": {"formation energy": "0.11 eV per atom"}}}, "run_times": {"this_calculation": ["VASP, BEEF-vdW single point, 2 runs (20 atoms): 21 s (3×3×3 k-mesh, light settings) and 35 s (5×5×5 k-mesh) on 32 vCPUs (Intel Xeon).", "The learned potential PET-OMat, finite-difference Hessian to precondition DFT's relaxation (20 atoms): 12 s on 4 vCPUs (Intel Xeon).", "VASP, BEEF-vdW relaxation (20 atoms, 3×3×3 k-mesh, 5 steps): 1.8 min on 32 vCPUs (AMD EPYC).", "VASP, BEEF-vdW single point with its error ensemble (20 atoms, 5×5×5 k-mesh): 40 s on 32 vCPUs (Intel Xeon).", "VASP, BEEF-vdW single point with its error ensemble, 3 runs: from 9 s (1 atom, 15×15×15 k-mesh) to 4.4 min (2 atoms, 1 k-point, spin-polarised) on 16 vCPUs, summing to 7.2 min.", "Together these used 3.8 vCPU-hours."]}}